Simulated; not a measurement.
{"formula": "ErMnO3", "space_group": "Pnma", "property": "band gap and magnetic moments under pressure", "method": {"name": "r²SCAN+U (U = 1.7 eV on Mn), from cells of slightly less and more volume with the shape and atoms relaxed, at 0 K", "program": "our DFT code", "known_error": "In our tests of r²SCAN on nine mostly stiff crystals without moments, the gap's dE/d ln V was on average 1.0 eV from the measured one and its dE/dP 7 meV per GPa, though a soft crystal's error per GPa can be many times that, and those tests say nothing of a magnet's slopes; none of those tests used our PAW files with 4f in the core."}, "notes": ["With 4f held in the core, the band edges are those of the other electrons, and the real crystal may have a 4f level between them.", "The remaining notes are on the crystal's structure and ground state.", "A real form can lie above another if it is made at high pressure or temperature. DFT can also misrank two forms, as r²SCAN puts rutile above anatase, and hcp Co above bcc.", "Er is calculated as trivalent, with its 4f electrons held in the core, so their moment and levels are left out. Its PAW file is pslibrary's, regenerated with an added f projector that was set by agreement with VASP.", "In our tests on oxides, the gap in r²SCAN with a U missed measured ones by 0.5 eV on average, and was about as often too wide as too narrow.", "r²SCAN+U can choose the wrong magnetic order, or give one to a crystal that really has none."], "structure": {"cell": {"a": 5.8, "b": 7.338, "c": 5.226}, "sites": [["Er", "4c", 0.0853, 0.25, 0.4809], ["Mn", "4a", 0, 0, 0], ["O", "4c", 0.4568, 0.25, 0.6209], ["O", "8d", 0.1719, 0.5568, 0.699]], "relaxed_in": "r²SCAN+U (U = 1.7 eV on Mn)", "starting_structure": "a calculated one from the Materials Project"}, "values": {"gap_slope_with_pressure_meV_per_GPa": -22.0, "gap_slope_with_log_volume_eV": 3.96, "least_direct_gap_slope_with_log_volume_eV": 3.91, "log_moment_slope_with_log_volume": 0.16, "hydrostatic_bulk_modulus_GPa": 180}, "ground_state": {"method": "r²SCAN+U", "program": "our DFT code", "energy_above_hull_meV_per_atom": 21, "band_gap_eV": 0.55, "magnetic_order_without_4f_moments": "ferromagnetic"}, "notes_on_the_results": {"notes": ["With 2% less and more volume (steps of 0.02 in ln V), and the shape and atoms relaxed, in the same magnetic order, the pressure changes by +3.79 and −3.42 GPa, which is a bulk modulus of 180 GPa. Each 1% of volume changes a by 0.39%, b by 0.24% and c by 0.36%.", "The r²SCAN+U gap changes by −80 meV when squeezed and by +79 meV when stretched, so dE/d ln V is 3.96 eV and dE/dP is −22.0 meV per GPa.", "The least direct gap changes by −79 meV when squeezed and by +78 meV when stretched, so its dE/d ln V is 3.91 eV and its dE/dP is −21.7 meV per GPa.", "The integral of the spin density's size, which is 0.84 μB per atom, changes by −0.32% when squeezed and by +0.33% when stretched, so d ln m/d ln V is 0.16. The net moment doesn't change.", "The remaining notes are on the crystal's structure and ground state.", "The crystal lies 21 meV per atom above another structure of this formula, a measured one (COD 2200261) in space group P6_3cm.", "The gap depends on the magnetic order: on the k-points of the final runs in r²SCAN+U, an order with opposed spins at +3.9 meV per Mn has a gap about 0.8 eV wider than the given order's."]}, "run_times": {"this_property": ["Our DFT code, r²SCAN+U relaxation in a fixed cell, 6 runs (20 atoms, 180 k-points, spin-polarised): from 19 s (1 step) to 38 s (5 steps) on 16 vCPUs (AMD EPYC), summing to 3.1 min.", "Our DFT code, r²SCAN+U single point with band energies, 3 runs (20 atoms, 180 k-points, spin-polarised): from 20 s (bands at 46 k-points) to 21 s (bands at 58 k-points) on 16 vCPUs (AMD EPYC), summing to 62 s.", "Together these used 66 vCPU-minutes."]}}